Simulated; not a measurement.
{"formula": "MnNi2Pd6", "space_group": "C2/m", "property": "plasma frequency and Fermi velocity", "method": {"name": "r²SCAN", "program": "The DFT code and BoltzTraP2 26.3.1", "known_error": "In our tests on 28 metals, its plasma frequencies missed the measured ones by 13% in the median and were mostly too high, most of all in the magnets Fe and FeSn, at 1.7 and 2.6 times the measured."}, "notes": ["BoltzTraP2 interpolated the bands from 10226 irreducible k-points. The sums over the Fermi surface are at 300 K, without spin–orbit coupling. The plasma frequency is Drude's, unscreened. All electrons are taken to have one mean free path λ, which isn't calculated. Correlations that make electrons heavier are left out.", "These are the figures of the magnetic order that is given, and can change much with that order.", "The remaining notes are on the crystal's structure and ground state.", "r²SCAN can give a metal moments that are too large, or that the real one lacks, and can choose the wrong order."], "values": {"plasma_frequency_eV": 4.44, "rms_fermi_velocity_1e5_m_per_s": 4.47, "resistivity_times_mean_free_path_1e-16_ohm_m2": 14.6, "lowest_plasma_frequency_eV": 4.32, "highest_plasma_frequency_eV": 4.67, "resistivity_times_mean_free_path_along_best_axis_1e-16_ohm_m2": 13.6, "resistivity_times_mean_free_path_along_worst_axis_1e-16_ohm_m2": 16.5, "spin_polarisation_of_current_percent": 55}, "structure": {"cell": {"a": 8.435, "b": 3.893, "c": 8.044, "beta": 105.98}, "sites": [["Mn", "2a", 0, 0, 0], ["Ni", "4i", 0.3292, 0, 0.7703], ["Pd", "4i", 0.0028, 0, 0.3234], ["Pd", "4i", 0.3334, 0, 0.4442], ["Pd", "4i", 0.3355, 0, 0.1041]], "relaxed_in": "r²SCAN", "starting_structure": "a calculated one from the Alexandria database"}, "ground_state": {"method": "r²SCAN", "program": "dft", "energy_above_hull_meV_per_atom": 41, "magnetic_order": "ferromagnetic"}, "notes_on_the_results": {"notes": ["The plasma frequency is 4.67 eV at 8° from the normal to the ab plane, 4.33 along b and 4.32 at 8° from a, with a root mean square of 4.44.", "The resistivity times λ is 13.6 × 10⁻¹⁶ Ω m² along b, 13.9 at 19° from the normal to the bc plane and 16.5 at 19° from c, with a harmonic mean of 14.6.", "The mean plasma frequency is 3.91 eV for the majority spin and 2.11 eV for the minority spin, which add in squares. In these sums the two spins have 0.12 and 0.41 states per eV and atom, with root-mean-square velocities of 8.14 and 2.42 × 10⁵ m/s. With one relaxation time, the current's spin polarisation is 55%, in favour of the majority spin."]}, "run_times": {"this_property": ["r²SCAN single point with band energies, 45 runs (9 atoms, 768 k-points, spin-polarised): from 28 s (bands at 259 k-points) to 1.9 min (bands at 320 k-points) on 16 vCPUs, summing to 46 min.", "BoltzTraP2, band interpolation and Boltzmann transport, 3 runs (9 atoms, 16 bands): from 32 s (164 irreducible k-points) to 42 s (518 irreducible k-points) on 4 vCPUs (Intel Xeon), summing to 1.9 min.", "BoltzTraP2, band interpolation and Boltzmann transport, 2 runs (9 atoms, 16 bands): 89 s (4,004 irreducible k-points) and 5.5 min (10,226 irreducible k-points) on 32 vCPUs.", "Together these used 16 vCPU-hours."]}}